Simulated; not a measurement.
{"formula": "C2H4Cl2Pt", "space_group": "P-1", "property": "spin–orbit splittings at the band edges", "method": {"name": "r²SCAN with spin–orbit coupling", "program": "dft", "known_error": "In our tests on 11 semiconductors with no atom heavier than tellurium, r²SCAN's split-off energies were typically 5% under the measured ones (in Carrier and Wei, arXiv:cond-mat/0403409), while its gaps are usually too narrow, and its spin splittings have had only one test against measurement (Sakano et al., arXiv:1205.3005)."}, "notes": ["The bands, and so the gap, were made self-consistent with spin–orbit coupling, with no atom moved.", "The crystal has an inversion, which with time reversal keeps every level twofold, so no band's spins are split.", "Coordinates of k are in the reciprocal axes of the conventional cell.", "The remaining notes are on the crystal's structure and ground state.", "In a crystal of molecules, the gap in r²SCAN+rVV10 was typically 35 to 45% narrower than by G₀W₀ in our tests.", "With spin–orbit coupling a gap in r²SCAN+rVV10 is usually too narrow, so it needn't be nearer the real one than the gap without."], "caution": "The crystal's structure or ground state is in some doubt; see the notes after the results.", "structure": {"cell": {"a": 6.543, "b": 10.032, "c": 11.933, "alpha": 87.57, "beta": 74.97, "gamma": 72.42}, "sites": [["Pt", "2i", 0.0029, 0.1726, 0.4887], ["Pt", "2i", 0.2607, 0.0486, 0.1592], ["Pt", "2i", 0.3213, 0.6981, 0.1895], ["C", "2i", -0.0138, 0.2326, 0.188], ["C", "2i", 0.0552, 0.1925, 0.0698], ["C", "2i", 0.1946, 0.2821, 0.5414], ["C", "2i", 0.2577, 0.265, 0.4201], ["C", "2i", 0.3949, 0.4751, 0.8763], ["C", "2i", 0.4501, 0.4721, 0.7546], ["H", "2i", 0.0328, 0.8633, 0.9665], ["H", "2i", 0.0339, 0.316, 0.2188], ["H", "2i", 0.0841, 0.3808, 0.583], ["H", "2i", 0.1564, 0.7913, 0.7557], ["H", "2i", 0.1573, 0.2439, 0.0083], ["H", "2i", 0.1953, 0.3508, 0.3674], ["H", "2i", 0.2619, 0.4359, 0.9251], ["H", "2i", 0.2928, 0.2137, 0.5937], ["H", "2i", 0.3618, 0.4303, 0.7067], ["H", "2i", 0.4056, 0.1837, 0.3757], ["H", "2i", 0.4407, 0.5473, 0.9229], ["H", "2i", 0.4604, 0.4595, 0.2929], ["Cl", "2i", 0.0256, 0.9085, 0.1999], ["Cl", "2i", 0.0994, 0.5664, 0.1761], ["Cl", "2i", 0.2537, 0.9543, 0.5038], ["Cl", "2i", 0.2585, 0.6236, 0.5245], ["Cl", "2i", 0.47, 0.1531, 0.7988], ["Cl", "2i", 0.4911, 0.8272, 0.8823]], "relaxed_in": "r²SCAN+rVV10", "starting_structure": "a measured one from the Crystallography Open Database"}, "values": {"r²SCAN_gap_without_the_coupling_eV": 2.47, "r²SCAN_gap_with_the_coupling_eV": 2.36, "valence_top_at": "zone-boundary point k = (0, 0, 0.5)", "conduction_bottom_at": "zone-boundary point k = (0.5, 0, 0.5)", "valence_spin_splitting_meV": 0, "valence_spin_splitting_coefficient_α_eV_Å": 0, "conduction_spin_splitting_meV": 0, "conduction_spin_splitting_coefficient_α_eV_Å": 0}, "ground_state": {"method": "r²SCAN+rVV10", "program": "dft", "energy_above_hull_meV_per_atom": 76, "magnetic_order": "none"}, "notes_on_the_results": {"notes": ["Without the coupling, the conduction edge at the zone-boundary point k = (0.5, 0, 0.5) has three levels within 130 meV. With it, the second pair of levels there lies 34 meV higher than the first, and the third 120 meV higher. The closest fit to one threefold level has a split-off energy of under 1 meV. That doesn't count as a value, since the fit misses one of the levels by 5.7 meV.", "Without the coupling, the valence edge isn't a threefold level that lies clear of the other bands, so it gets no split-off energy.", "The remaining notes are on the crystal's structure and ground state.", "Its volume ends 5% smaller than in the measured structure from which it began. The calculation leaves out thermal and zero-point expansion.", "The ground state's band edges weren't searched for again with spin–orbit coupling, so its gap with that may be too wide."]}, "run_times": {"this_property": ["r²SCAN single point, 2 runs (54 atoms): 12 s (16 k-points) and 43 s (72 k-points) on 16 vCPUs (Intel Xeon).", "r²SCAN single point with band energies, 3 runs (54 atoms, 16 k-points): from 15 s (bands at 15 k-points) to 64 s (bands at 66 k-points) on 16 vCPUs, summing to 2.3 min.", "r²SCAN+SOC single point with band energies (54 atoms, 16 k-points, with a search for the band edges): 89 min on 16 vCPUs (Intel Xeon).", "Together these used 24 vCPU-hours."]}}